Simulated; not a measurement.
{"formula": "HfTaMnFe", "space_group": "P4mm", "property": "altermagnetism and spin splitting", "method": {"name": "r²SCAN", "program": "dft", "known_error": "Its classing of a given order agreed with a second analysis for all 137 antiferromagnets in our tests, so it is as sure as the calculated order and structure."}, "notes": ["In the calculated order, spins are parallel out to 4.37 Å, and opposed in 1/3 of the Fe–Fe pairs at 6.18 Å and in half at 6.91 Å. The real crystal's pattern can be another.", "The values leave out spin–orbit coupling.", "The remaining notes are on the crystal's structure and ground state.", "r²SCAN puts the magnetic metals Cr, Fe and Co too low in energy beside many of their compounds, so one that has been made can seem unstable, most of all where that element is among its competing phases.", "r²SCAN can give a metal moments that are too large, or that the real one lacks, and can choose the wrong order."], "values": {"is_altermagnet": false, "largest_spin_moment_within_a_sphere_μB": 1.03}, "structure": {"cell": {"a": 3.092, "c": 6.172}, "sites": [["Hf", "1a", 0, 0, 0], ["Ta", "1a", 0, 0, 0.497], ["Mn", "1b", 0.5, 0.5, 0.2624], ["Fe", "1b", 0.5, 0.5, 0.7387]], "relaxed_in": "r²SCAN", "starting_structure": "a calculated one from the Alexandria database"}, "ground_state": {"method": "r²SCAN", "program": "dft", "energy_above_hull_meV_per_atom": 82, "magnetic_order": "antiferromagnetic"}, "notes_on_the_results": {"notes": ["It isn't an altermagnet, since a translation takes one spin's atoms to the other's, which makes the two spins' bands the same at every k-point. None of the orders that were searched is one."]}}